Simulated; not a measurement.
{"series": "On InF₃(01-12), M(CH₃)₃ hands one CH₃ to one In atom, and leaves with one of the surface's halogen atoms", "what_changes": "the central atom M", "about": "These values are gathered from the members' own records, and the series may have further members that aren't given here. A pair of members is compared in the methods that have both. The methods disagree on it if two put it in opposite orders, each by more than any stated margin, and it's otherwise too close to tell if one is within that margin. Signs are counted likewise. A percentage is null where the mean size is within the margin. Agreement between methods doesn't show that they're right.", "quantities": [{"quantity": "the largest rise on the whole way from the reactants to the products, any desorption included, in eV", "methods_and_checks": ["A model of a step in thermal atomic layer etching. Materials and reagents are varied systematically, so this pair needn't be a known or workable etch. A star marks what is bound to the surface. Each gas is the one written molecule, though some would condense or form dimers, as those of Al and Ga do strongly. Plane-wave PAW DFT on slabs in the DFT code, with no zero-point terms. A learned potential proposed the structures, r²SCAN+rVV10 converged them, and any other method is a single point on those. This sort missed our check against the temperatures at which chlorosilanes begin to exchange Cl for F on fluoride powders, which tests only an order. Over 14 cases, the path's highest point over the free reagent in r²SCAN+rVV10 put 16 of 22 like pairs (73%) in the measured order, where the mark was 75% and chance gives 50%. No other reagent or sort of surface was tested. Si(CH₃)₄, which doesn't react, lay above SiCl₄ on 5 of the 5 fluorides that have both values, where the mark was 5 of 6. No single step's measured barrier was found. RPBE has no dispersion term, so can put a state that dispersion binds, as it does a large adsorbed molecule, far too high. The methods' agreement is therefore also counted without it. A search with twice the effort and another seed led DFT to a highest saddle or a product over 0.1 eV lower in 8 of 28 repeated cases (by up to 1.19 eV), and to another sort of outcome in 3. On bare oxides alone, it found a lower one in 4 of 7. "]}, {"quantity": "the saddle's energy from the gas, in eV", "methods_and_checks": ["A model of a step in thermal atomic layer etching. Materials and reagents are varied systematically, so this pair needn't be a known or workable etch. A star marks what is bound to the surface. Each gas is the one written molecule, though some would condense or form dimers, as those of Al and Ga do strongly. Plane-wave PAW DFT on slabs in the DFT code, with no zero-point terms. A learned potential proposed the structures, r²SCAN+rVV10 converged them, and any other method is a single point on those. This sort missed our check against the temperatures at which chlorosilanes begin to exchange Cl for F on fluoride powders, which tests only an order. Over 14 cases, the path's highest point over the free reagent in r²SCAN+rVV10 put 16 of 22 like pairs (73%) in the measured order, where the mark was 75% and chance gives 50%. No other reagent or sort of surface was tested. Si(CH₃)₄, which doesn't react, lay above SiCl₄ on 5 of the 5 fluorides that have both values, where the mark was 5 of 6. No single step's measured barrier was found. RPBE has no dispersion term, so can put a state that dispersion binds, as it does a large adsorbed molecule, far too high. The methods' agreement is therefore also counted without it. A search with twice the effort and another seed led DFT to a highest saddle or a product over 0.1 eV lower in 8 of 28 repeated cases (by up to 1.19 eV), and to another sort of outcome in 3. On bare oxides alone, it found a lower one in 4 of 7. "], "members": [{"member": "B", "note": "F* + B(CH₃)₃ → CH₃* + BF(CH₃)₂. B goes to a bridging F of the same In atom. The B–F bond forms before the path's start. Any barrier on the way into that adduct is unknown. In r²SCAN+rVV10 this path's own products lie 0.4 eV above the saddle.", "r²SCAN+rVV10": -0.31, "HSE06-D3(BJ)": -0.28, "rev-vdW-DF2": -0.29, "RPBE": 0.49, "ωB97M-V": -0.2}, {"member": "Ga", "note": "F* + Ga(CH₃)₃ → CH₃* + GaF(CH₃)₂. Ga goes to a bridging F that isn't bonded to that In atom. The Ga–F bond is already made at the path's start, and its forming may have a barrier. In r²SCAN+rVV10 this path's own products lie 0.9 eV above the saddle. No path was converged up to one of its minima, so a higher saddle may lie there. Its own record lists a doubt. Its saddle is very loose, or another motion's.", "r²SCAN+rVV10": -0.57, "HSE06-D3(BJ)": -0.55, "rev-vdW-DF2": -0.64, "RPBE": 0.3, "ωB97M-V": -0.49}], "agreement": {"margin": 0.03, "all methods but RPBE": {"on_each_member's_sign": {"agree": 2, "disagree": 0}, "on_each_pair's_order": {"agree": 1, "disagree": 0}}, "all methods": {"on_each_member's_sign": {"agree": 0, "disagree": 2}, "on_each_pair's_order": {"agree": 1, "disagree": 0}}, "HSE06-D3(BJ) against r²SCAN+rVV10": {"on_each_member's_sign": {"agree": 2, "disagree": 0}, "on_each_pair's_order": {"agree": 1, "disagree": 0}, "mean_difference": 0.025, "mean_absolute_difference_as_percent_of_the_mean_size": 5.7, "mean_absolute_difference_in_changes_between_members_as_percent_of_their_mean_size": 3.8}, "rev-vdW-DF2 against r²SCAN+rVV10": {"on_each_member's_sign": {"agree": 2, "disagree": 0}, "on_each_pair's_order": {"agree": 1, "disagree": 0}, "mean_difference": -0.025, "mean_absolute_difference_as_percent_of_the_mean_size": 10.2, "mean_absolute_difference_in_changes_between_members_as_percent_of_their_mean_size": 34.6}, "ωB97M-V against r²SCAN+rVV10": {"on_each_member's_sign": {"agree": 2, "disagree": 0}, "on_each_pair's_order": {"agree": 1, "disagree": 0}, "mean_difference": 0.095, "mean_absolute_difference_as_percent_of_the_mean_size": 21.6, "mean_absolute_difference_in_changes_between_members_as_percent_of_their_mean_size": 11.5}, "RPBE against r²SCAN+rVV10": {"on_each_member's_sign": {"agree": 0, "disagree": 2}, "on_each_pair's_order": {"agree": 1, "disagree": 0}, "mean_difference": 0.835, "mean_absolute_difference_as_percent_of_the_mean_size": 189.8, "mean_absolute_difference_in_changes_between_members_as_percent_of_their_mean_size": 26.9}}}, {"quantity": "the adsorption energy, in eV", "methods_and_checks": ["A model of a step in thermal atomic layer etching. Materials and reagents are varied systematically, so this pair needn't be a known or workable etch. A star marks what is bound to the surface. Each gas is the one written molecule, though some would condense or form dimers, as those of Al and Ga do strongly. Plane-wave PAW DFT on slabs in the DFT code, with no zero-point terms. A learned potential proposed the structures, r²SCAN+rVV10 converged them, and any other method is a single point on those. This sort missed our check against the temperatures at which chlorosilanes begin to exchange Cl for F on fluoride powders, which tests only an order. Over 14 cases, the path's highest point over the free reagent in r²SCAN+rVV10 put 16 of 22 like pairs (73%) in the measured order, where the mark was 75% and chance gives 50%. No other reagent or sort of surface was tested. Si(CH₃)₄, which doesn't react, lay above SiCl₄ on 5 of the 5 fluorides that have both values, where the mark was 5 of 6. No single step's measured barrier was found. RPBE has no dispersion term, so can put a state that dispersion binds, as it does a large adsorbed molecule, far too high. The methods' agreement is therefore also counted without it. A search with twice the effort and another seed led DFT to a highest saddle or a product over 0.1 eV lower in 8 of 28 repeated cases (by up to 1.19 eV), and to another sort of outcome in 3. On bare oxides alone, it found a lower one in 4 of 7. "], "members": [{"member": "B", "note": "F* + B(CH₃)₃ → CH₃* + BF(CH₃)₂. The gas is bound as an adduct, by its B to the surface's F.", "r²SCAN+rVV10": -0.43, "HSE06-D3(BJ)": -0.39, "rev-vdW-DF2": -0.34, "RPBE": 0.42, "ωB97M-V": -0.33}, {"member": "Ga", "note": "F* + Ga(CH₃)₃ → CH₃* + GaF(CH₃)₂. The gas is bound as an adduct, by its Ga to the surface's F. A ligand has all but passed to the surface. Its own record lists a doubt.", "r²SCAN+rVV10": -1.39, "HSE06-D3(BJ)": -1.32, "rev-vdW-DF2": -1.27, "RPBE": -0.41, "ωB97M-V": -1.28}], "agreement": {"margin": 0.03, "all methods but RPBE": {"on_each_member's_sign": {"agree": 2, "disagree": 0}, "on_each_pair's_order": {"agree": 1, "disagree": 0}}, "all methods": {"on_each_member's_sign": {"agree": 1, "disagree": 1}, "on_each_pair's_order": {"agree": 1, "disagree": 0}}, "HSE06-D3(BJ) against r²SCAN+rVV10": {"on_each_member's_sign": {"agree": 2, "disagree": 0}, "on_each_pair's_order": {"agree": 1, "disagree": 0}, "mean_difference": 0.055, "mean_absolute_difference_as_percent_of_the_mean_size": 6.0, "mean_absolute_difference_in_changes_between_members_as_percent_of_their_mean_size": 3.1}, "rev-vdW-DF2 against r²SCAN+rVV10": {"on_each_member's_sign": {"agree": 2, "disagree": 0}, "on_each_pair's_order": {"agree": 1, "disagree": 0}, "mean_difference": 0.105, "mean_absolute_difference_as_percent_of_the_mean_size": 11.5, "mean_absolute_difference_in_changes_between_members_as_percent_of_their_mean_size": 3.1}, "ωB97M-V against r²SCAN+rVV10": {"on_each_member's_sign": {"agree": 2, "disagree": 0}, "on_each_pair's_order": {"agree": 1, "disagree": 0}, "mean_difference": 0.105, "mean_absolute_difference_as_percent_of_the_mean_size": 11.5, "mean_absolute_difference_in_changes_between_members_as_percent_of_their_mean_size": 1.0}, "RPBE against r²SCAN+rVV10": {"on_each_member's_sign": {"agree": 1, "disagree": 1}, "on_each_pair's_order": {"agree": 1, "disagree": 0}, "mean_difference": 0.915, "mean_absolute_difference_as_percent_of_the_mean_size": 100.5, "mean_absolute_difference_in_changes_between_members_as_percent_of_their_mean_size": 13.5}}}, {"quantity": "the reaction energy, in eV", "methods_and_checks": ["A model of a step in thermal atomic layer etching. Materials and reagents are varied systematically, so this pair needn't be a known or workable etch. A star marks what is bound to the surface. Each gas is the one written molecule, though some would condense or form dimers, as those of Al and Ga do strongly. Plane-wave PAW DFT on slabs in the DFT code, with no zero-point terms. A learned potential proposed the structures, r²SCAN+rVV10 converged them, and any other method is a single point on those. This sort missed our check against the temperatures at which chlorosilanes begin to exchange Cl for F on fluoride powders, which tests only an order. Over 14 cases, the path's highest point over the free reagent in r²SCAN+rVV10 put 16 of 22 like pairs (73%) in the measured order, where the mark was 75% and chance gives 50%. No other reagent or sort of surface was tested. Si(CH₃)₄, which doesn't react, lay above SiCl₄ on 5 of the 5 fluorides that have both values, where the mark was 5 of 6. No single step's measured barrier was found. RPBE has no dispersion term, so can put a state that dispersion binds, as it does a large adsorbed molecule, far too high. The methods' agreement is therefore also counted without it. A search with twice the effort and another seed led DFT to a highest saddle or a product over 0.1 eV lower in 8 of 28 repeated cases (by up to 1.19 eV), and to another sort of outcome in 3. On bare oxides alone, it found a lower one in 4 of 7. "], "members": [{"member": "B", "note": "F* + B(CH₃)₃ → CH₃* + BF(CH₃)₂.", "r²SCAN+rVV10": 0.05, "HSE06-D3(BJ)": -0.08, "rev-vdW-DF2": -0.23, "RPBE": -0.17, "ωB97M-V": 0.0}, {"member": "Ga", "note": "F* + Ga(CH₃)₃ → CH₃* + GaF(CH₃)₂. Its own record lists a doubt.", "r²SCAN+rVV10": 0.28, "HSE06-D3(BJ)": 0.19, "rev-vdW-DF2": -0.01, "RPBE": 0.06, "ωB97M-V": 0.28}], "agreement": {"margin": 0.03, "all methods but RPBE": {"on_each_member's_sign": {"agree": 0, "disagree": 1, "too_close_to_tell": 1}, "on_each_pair's_order": {"agree": 1, "disagree": 0}}, "all methods": {"on_each_member's_sign": {"agree": 0, "disagree": 1, "too_close_to_tell": 1}, "on_each_pair's_order": {"agree": 1, "disagree": 0}}, "HSE06-D3(BJ) against r²SCAN+rVV10": {"on_each_member's_sign": {"agree": 1, "disagree": 1}, "on_each_pair's_order": {"agree": 1, "disagree": 0}, "mean_difference": -0.11, "mean_absolute_difference_as_percent_of_the_mean_size": 66.7, "mean_absolute_difference_in_changes_between_members_as_percent_of_their_mean_size": 17.4}, "rev-vdW-DF2 against r²SCAN+rVV10": {"on_each_member's_sign": {"agree": 0, "disagree": 1, "too_close_to_tell": 1}, "on_each_pair's_order": {"agree": 1, "disagree": 0}, "mean_difference": -0.285, "mean_absolute_difference_as_percent_of_the_mean_size": 172.7, "mean_absolute_difference_in_changes_between_members_as_percent_of_their_mean_size": 4.3}, "ωB97M-V against r²SCAN+rVV10": {"on_each_member's_sign": {"agree": 1, "disagree": 0, "too_close_to_tell": 1}, "on_each_pair's_order": {"agree": 1, "disagree": 0}, "mean_difference": -0.025, "mean_absolute_difference_as_percent_of_the_mean_size": 15.2, "mean_absolute_difference_in_changes_between_members_as_percent_of_their_mean_size": 21.7}, "RPBE against r²SCAN+rVV10": {"on_each_member's_sign": {"agree": 1, "disagree": 1}, "on_each_pair's_order": {"agree": 1, "disagree": 0}, "mean_difference": -0.22, "mean_absolute_difference_as_percent_of_the_mean_size": 133.3, "mean_absolute_difference_in_changes_between_members_as_percent_of_their_mean_size": 0.0}}}]}